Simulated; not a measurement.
{"formula": "LaRhPtAl5", "space_group": "Imm2", "property": "optical response and colour of a metal", "method": {"name": "r²SCAN", "program": "dft", "known_error": "In our tests on 21 metals, its reflectance near 633 nm missed the measured one by 4 percentage points in the median, but by 19 to 28 in copper, TiN and AuAl₂, and in an earlier test by 38 in VN."}, "notes": ["The spectrum is that of independent particles, without local fields or spin–orbit coupling. The free electrons' damping isn't calculated, but taken as 0.1 eV. The transitions between bands are smeared by 0.1 eV, and their lifetimes, which would smooth peaks and dips, are left out.", "A reflectance is a flat surface's at normal incidence, and the colour is that of its mirror reflection in daylight. They and ε are means over polarisations. The film is free-standing and has that mean ε, and the sunlight is AM1.5G. The sphere is far smaller than the wavelength, and a value for a range is a mean over photon energy.", "r²SCAN misplaces the f levels of La, so the transitions from or to them are unreliable.", "The lowest plasmon is taken as the first energy at which ε₁ rises through zero with an ε₂ under 2, or under 5 if that zero is sharp. The strongest peak of energy loss can lie far higher. Over 8 eV ε₁ often grazes zero, so the plasmon can be many eV wide, and another zero could have counted. Its energy hasn't been tested against measurement."], "structure": {"cell": {"a": 4.118, "b": 7.241, "c": 9.931}, "sites": [["La", "2a", 0, 0, 0], ["Rh", "2b", 0, 0.5, 0.2361], ["Pt", "2b", 0, 0.5, 0.7596], ["Al", "2b", 0, 0.5, 0.0007], ["Al", "4d", 0, 0.1859, 0.6563], ["Al", "4d", 0, 0.1914, 0.3426]], "relaxed_in": "r²SCAN", "starting_structure": "a calculated one from the Open Quantum Materials Database"}, "values": {"unscreened_plasma_energy_of_free_electrons_eV": 4.81, "least_unscreened_plasma_energy_over_polarisations_eV": 3.99, "polarisation_of_plasmon_and_onset": "along a", "lowest_plasmon_eV": 15.01, "interband_onset_eV": null, "reflectance_percent": {"450 nm": 52, "550 nm": 55, "633 nm": 54, "650 nm": 54}, "permittivity_at_633_nm": {"ε1": -1.3, "ε2": 19}, "interband_ε2": {"0.5 eV": 41, "0.75 eV": 39, "1 eV": 33, "1.25 eV": 27, "1.5 eV": 22, "2 eV": 18, "3 eV": 12, "5 eV": 8.1}, "plasmonic_quality_−ε1/ε2_at_633_nm": 0.07, "colour_CIELAB": {"L*": 79, "a*": -1, "b*": 2, "C*": 2}, "sunlight_absorbed_by_an_opaque_piece_percent": 40, "daylight_through_a_10_nm_film_percent": 25, "width_of_hyperbolic_range_eV": 0.0, "absorption_of_a_small_sphere_in_water_um2_per_um3": {"400 to 700 nm": 18, "700 to 1350 nm": 5.5}, "mean_interband_ε2_from_800_to_2500_nm": 32}, "ground_state": {"method": "r²SCAN", "program": "dft", "energy_above_hull_meV_per_atom": 23, "magnetic_order": "none"}, "notes_on_the_results": {"notes": ["The free electrons' plasma energy is 4.81 eV (5.3 along a, 4.0 along b and 5.1 along c). The plasmon is given for light polarised along a, where the crystal conducts best. With the transitions between bands, the lowest plasmon lies at 15.01 eV, where that polarisation's ε₁ rises through zero and ε₂, with the free electrons' part, is 0.64.", "For light polarised along a, the ε₂ of the transitions between bands is already over 1 at 0.3 eV, the lowest energy that is looked at, so no onset is given. A clear window, in which it stays under 1 just above the plasmon, is looked for only where the plasmon lies under 5 eV.", "At 633 nm, depending on the polarisation, it reflects 51% along a, 55% along b and 55% along c, a contrast of 5 points by the unrounded values.", "The absorption of a small sphere of it in water has no strong, clear peak between 0.5 and 5 eV, but rises to 64 μm² per μm³ by 5 eV. The sphere's plasmon needs ε₁ near −3.5 and a small ε₂.", "From 3.68 eV to 4.59 eV, ε₁ is negative for one polarisation and positive for another, and that is the widest of several such stretches. But to count as hyperbolic it has to be larger in size than ε₂ in both, and no such range is 0.05 eV wide. Within that stretch it comes nearest at 4.40 eV, where ε is −1.1 + 8.1i along a, −2.9 + 9.2i along b and 0.46 + 9.3i along c."]}, "run_times": {"this_property": ["r²SCAN single point with independent-particle optics (8 atoms, 432 k-points, 216-point k-mesh for the optics, 98 bands, k·p interpolation between the k-points): 82 s on 4 vCPUs (AMD EPYC)."]}}